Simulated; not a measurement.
{"formula": "Zr3SnO4F6", "space_group": "Fm-3m", "property": "electric field gradients and quadrupole couplings", "method": {"name": "r²SCAN", "program": "dft", "known_error": "In our tests on 74 crystals, 83 quadrupole couplings of various elements lay typically 10% from the measured ones, and within 25% four times in five, though small ones can be far off."}, "notes": ["The gradients are for atoms at rest. Vzz is the tensor's principal value of largest size. A coupling is the size of eQVzz/h, for the isotope's tabulated quadrupole moment Q (Stone, IAEA, INDC(NDS)-0833, 2021).", "Spin–orbit coupling is left out, which can move the gradients at and beside Sn. In our tests it moved some heavy elements' by next to nothing, and Bi's in Bi₂Se₃ by over half.", "The remaining notes are on the crystal's structure and ground state.", "The gap in r²SCAN is typically 20 to 30% too narrow, by our tests."], "structure": {"cell": {"a": 10.917}, "sites": [["Zr", "24e", 0.2764, 0, 0], ["Sn", "8c", 0.25, 0.25, 0.25], ["O", "32f", 0.3831, 0.3831, 0.3831], ["F", "48h", 0, 0.1639, 0.1639]], "relaxed_in": "r²SCAN", "starting_structure": "a guess, made by putting other elements into another crystal's structure, and relaxing or resizing it with learned potentials"}, "values": {"sites": {"Zr": {"Vzz_1e21_V_per_m2": 5.04, "asymmetry": 0.0, "isotope": "91Zr", "quadrupole_coupling_size_MHz": 21.5, "highest_NQR_line_MHz": 6.44}, "Sn": {"Vzz_1e21_V_per_m2": 0.0}, "O": {"Vzz_1e21_V_per_m2": 1.71, "asymmetry": 0.0, "Vzz_axis": "along ⟨111⟩", "isotope": "17O", "quadrupole_coupling_size_MHz": 1.06, "highest_NQR_line_MHz": 0.318}, "F": {"Vzz_1e21_V_per_m2": 8.39, "asymmetry": 0.09}}}, "ground_state": {"method": "r²SCAN", "program": "dft", "energy_above_hull_meV_per_atom": 0, "magnetic_order": "none"}, "notes_on_the_results": {"notes": ["Among the atoms of O, Vzz lies along 4 different directions.", "By Löwdin's projections, O's p orbital along the axis of Vzz holds 1.64 electrons, and the two across it 1.67 each on average. These counts move charge from anions to cations, so they compare only between sites with like neighbours, and to about 0.03 electron. In our tests an imbalance of under 0.2 electron followed the gradient poorly."]}, "run_times": {"this_property": ["r²SCAN single point with electric field gradients (28 atoms, 5×5×5 k-mesh): 11 s on 4 vCPUs (AMD EPYC).", "r²SCAN single point (28 atoms, 5×5×5 k-mesh): 17 s on 4 vCPUs (AMD EPYC).", "Together these used 1.9 vCPU-minutes."]}}